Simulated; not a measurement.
{"formula": "BaPdSb", "space_group": "P6_3/mmc", "property": "plasma frequency and Fermi velocity", "method": {"name": "r²SCAN+rVV10", "program": "The DFT code and BoltzTraP2 26.3.1", "known_error": "In our tests on 28 metals, its plasma frequencies missed the measured ones by 13% in the median and were mostly too high, most of all in the magnets Fe and FeSn, at 1.7 and 2.6 times the measured."}, "notes": ["BoltzTraP2 interpolated the bands from 640 irreducible k-points. The sums over the Fermi surface are at 300 K, without spin–orbit coupling. The plasma frequency is Drude's, unscreened. All electrons are taken to have one mean free path λ, which isn't calculated. Correlations that make electrons heavier are left out."], "structure": {"cell": {"a": 4.576, "c": 9.827}, "sites": [["Ba", "2a", 0, 0, 0], ["Pd", "2c", "1/3", "2/3", 0.25], ["Sb", "2d", "1/3", "2/3", 0.75]], "relaxed_in": "r²SCAN+rVV10", "starting_structure": "a calculated one from the Alexandria database"}, "values": {"plasma_frequency_eV": 4.14, "rms_fermi_velocity_1e5_m_per_s": 5.17, "resistivity_times_mean_free_path_1e-16_ohm_m2": 19.1, "lowest_plasma_frequency_eV": 1.03, "highest_plasma_frequency_eV": 5.02, "resistivity_times_mean_free_path_along_best_axis_1e-16_ohm_m2": 13.3, "resistivity_times_mean_free_path_along_worst_axis_1e-16_ohm_m2": 143}, "ground_state": {"method": "r²SCAN+rVV10", "program": "dft", "energy_above_hull_meV_per_atom": 0, "magnetic_order": "none"}, "notes_on_the_results": {"notes": ["The plasma frequency is 5.02 eV in the ab plane and 1.03 along c, with a root mean square of 4.14. On their own k-mesh, these sums have 0.73 states per eV and atom at the Fermi level.", "The resistivity times λ is 13.3 × 10⁻¹⁶ Ω m² in the ab plane and 143 along c, with a harmonic mean of 19.1."]}, "run_times": {"this_property": ["r²SCAN+rVV10 single point with band energies, 2 runs (6 atoms, 324 k-points): 12 s (bands at 42 k-points) and 16 s (bands at 96 k-points) on 4 vCPUs (AMD EPYC).", "r²SCAN+rVV10 single point with band energies, 5 runs (6 atoms, 324 k-points): from 10 s (bands at 320 k-points) to 13 s (bands at 640 k-points) on 16 vCPUs, summing to 55 s.", "BoltzTraP2, band interpolation and Boltzmann transport, 4 runs (6 atoms, 4 bands): from 7 s (96 irreducible k-points) to 8 s (640 irreducible k-points) on 4 vCPUs (AMD EPYC), summing to 30 s.", "Together these used 19 vCPU-minutes."]}}